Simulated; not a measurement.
{"title": "GeH₄(g) → GeH₃* + H*, at the two atoms of one dimer (bare Si and bare Si) on Si(001)-2×1, strained by +3.0% in its plane", "sort": "dissociative adsorption", "process": "epitaxy on Si from the vapour, or its doping, pretreatment or contamination", "equation": "GeH₄(g) → GeH₃* + H*", "surface": "Si(001)-2×1, strained by +3.0% in its plane: rows of dimers, eight to a cell. It is clean. The site is the two atoms of one dimer (Si and Si), which are bare. In the equation, * marks a group on the surface.", "molecules": ["germane"], "series": [{"series": "dissociative adsorption, as the strain changes (reaction: GeH₄(g) → GeH₃* + H*; crystal: Si; face: (001)-2×1; cover of the other sites: none; at the two atoms of one dimer (bare Si and bare Si))", "what_changes": "the strain", "here": "strained by +3.0% in its plane"}, {"series": "dissociative adsorption, as the reaction changes (crystal: Si; face: (001)-2×1; cover of the other sites: none; strain: strained by +3.0% in its plane; at the two atoms of one dimer (bare Si and bare Si))", "what_changes": "the reaction", "here": "GeH₄(g) → GeH₃* + H*"}], "method": {"slab": "The slab has 7 atomic layers, and was built, before its strain, at the bulk's r²SCAN+rVV10 lattice constants. Its lowest two layers are held, as is the underside's ending of H. The top's reconstruction and cover were chosen, and weren't tested against others. For this record DFT relaxed all but the 64 held atoms of the slab's 144 (Si₁₁₂H₃₂), in a periodic cell of 15.84 by 15.84 Å at 90° (2.51 nm²) that is 25 Å high.", "dft": "Plane-wave PAW DFT in our DFT code, with a cutoff of 510 eV (around which the plane waves fade out), the single k-point (0.25, 0.25), Gaussian smearing of 0.02 eV and a dipole correction. Each gas is one molecule in a box, at the same cutoff. Structures were converged on r²SCAN+rVV10's own forces, to 0.03 eV/Å unless a doubt says otherwise, by our optimiser, in which a learned potential only chooses the next point. Each energy is then a single point with a search for lower electronic states, magnetic ones included. The values in HSE06-D3(BJ), rev-vdW-DF2 and RPBE are such single points on r²SCAN+rVV10's structures, and not those methods' own minima or saddles. RPBE has no dispersion term, so can put a state that dispersion binds, as it does a large adsorbed molecule, far too high.", "search": "Paths were searched with the potential PET-MAD (PET-MAD-S 1.6, learned from r²SCAN without spin), with D3(BJ) added. From 2 choices of reacting atoms it relaxed 193 poses with the bonds half made, tried to climb from 6 of them to saddles, and drove the bonds from 20 other starts, and found 13 paths, repeats included. Some of those tries were on this slab with its other bare atoms of group IV capped by H, since the potential can let them catch the fragments. A saddle from there was only a first guess on the bare slab. 3 of the lowest paths were then tried in DFT. The record gives one that runs downhill from the gas if there is one, and otherwise the lowest, preferring those without side reactions. Each saddle has a negative curvature in DFT, and was followed down on both sides. A lower path, or another reaction altogether, may exist. Any barrier between the gas and the path's start wasn't searched for in DFT.", "zero_point_terms": "They are harmonic, from the vibrations of 11 atoms at and around the reacting bonds, with all the others held. Each is for r²SCAN+rVV10's own states, and needn't suit a method whose value is between others.", "warnings": "The optimiser's points go through the program's interface for dynamics, which can warn of a trajectory's energy whenever the search jumps to an unrelated structure. A real change of electronic state at a given structure shows against its single point, and is then listed as a doubt."}, "known_errors": ["This sort of step missed our check against measurements. Against 3 measured activation energies of hydrides' and HCl's sticking on Si(001) and Ge(001), with zero-point terms added and the lowest of our mechanisms for each, r²SCAN+rVV10 was off by 0.33 eV on average (98% of their mean size), and too low in each. On the same structures the error was 0.26 eV (77%) in HSE06-D3(BJ), 0.21 eV (62%) in rev-vdW-DF2, 0.19 eV (57%) in RPBE. An apparent activation energy of sticking is only a rough measure of the saddle's energy from the gas.", "In 94 random steps of this kind, a second search with two to four times the tries found a path more than 0.1 eV lower, or one with no barrier, in 6, where barriers averaged 1.0 eV. Six slower ones hadn't ended, and neither search can find a mechanism that wasn't among its routes.", "On our structures, mostly of non-metals, VASP's single points repeated 133 of r²SCAN+rVV10's barriers to 0.008 eV on average (1% of their mean size), and 159 reaction energies to 0.012 eV (1%). A finer k-mesh moved such values by under 0.01 eV on average (under 1%), and by 0.17 eV at most.", "Energies are electronic ones, extrapolated to no smearing, with no zero-point, thermal or entropy terms and no spin–orbit coupling. They hold for this slab and coverage, and the slab's size wasn't varied for this case."], "doubts": ["Some of these results are doubtful; see the notes after them."], "reacting_bonds": {"site_and_mechanism": "GeH₃ goes to a surface Si atom and H to the other", "bonds_to_form": ["Ge145–Si12", "H146–Si11"], "bonds_to_break": ["Ge145–H146"]}, "outcome": "One saddle was found on the path.", "values": [{"quantity": "barrier", "definition": "The energy of the saddle less that of the adsorbed complex. The path itself starts 0.04 eV above the latter, and no barrier between those two was calculated.", "eV": {"r²SCAN+rVV10": 0.28, "HSE06-D3(BJ)": 0.31, "rev-vdW-DF2": 0.33, "RPBE": 0.21}, "agreement": "The slab's 3 methods with dispersion span 0.05 eV, or 18% of r²SCAN+rVV10's value.", "zero_point_term_to_add_eV": {"r²SCAN+rVV10": -0.02}}, {"quantity": "saddle's energy from the gas", "definition": "The energy of the saddle less that of the reactants apart. It's negative where the saddle lies below the gas's level.", "eV": {"r²SCAN+rVV10": -0.2, "HSE06-D3(BJ)": -0.26, "rev-vdW-DF2": -0.12, "RPBE": 0.22}, "agreement": "The slab's 3 methods with dispersion agree on the sign, and span 0.14 eV, or 70% of r²SCAN+rVV10's value. RPBE, without dispersion, has the opposite sign to r²SCAN+rVV10.", "zero_point_term_to_add_eV": {"r²SCAN+rVV10": 0.0}}, {"quantity": "reverse barrier", "definition": "The energy of the saddle less that of the path's end.", "eV": {"r²SCAN+rVV10": 2.24, "HSE06-D3(BJ)": 2.21, "rev-vdW-DF2": 2.07, "RPBE": 2.07}, "agreement": "The slab's 3 methods with dispersion span 0.17 eV, or 8% of r²SCAN+rVV10's value.", "zero_point_term_to_add_eV": {"r²SCAN+rVV10": -0.05}}, {"quantity": "adsorption energy", "definition": "The energy of the adsorbed complex less that of the reactants apart. It's negative where the gas binds, before it reacts. Only places near the reacting sites were searched.", "eV": {"r²SCAN+rVV10": -0.48, "HSE06-D3(BJ)": -0.56, "rev-vdW-DF2": -0.45, "RPBE": 0.01}, "agreement": "The slab's 3 methods with dispersion agree on the sign, and span 0.11 eV, or 23% of r²SCAN+rVV10's value.", "zero_point_term_to_add_eV": {"r²SCAN+rVV10": 0.02}}, {"quantity": "reaction energy", "definition": "The energy of the path's end less that of the reactants apart. It's negative where the step releases energy. The product is the minimum in which this path ends, and may not be the lowest.", "eV": {"r²SCAN+rVV10": -2.43, "HSE06-D3(BJ)": -2.46, "rev-vdW-DF2": -2.19, "RPBE": -1.85}, "agreement": "The slab's 3 methods with dispersion agree on the sign, and span 0.27 eV, or 11% of r²SCAN+rVV10's value. RPBE, without dispersion, has the same sign as r²SCAN+rVV10.", "zero_point_term_to_add_eV": {"r²SCAN+rVV10": 0.05}}, {"quantity": "reaction energy to the lowest product found", "definition": "The same equation's energy, to the lowest product of a separate search over sites and conformers, which a learned potential proposed and DFT relaxed. No path to that product was calculated. This case's series take this value. Its route or site, before it relaxed: GeH₃ goes to a surface Si atom and H to the other. In it Si11 is bonded to Ge145, Si27, Si23 and Si12; Si12 is bonded to H146, Si24, Si28 and Si11; Ge145 is bonded to H149, H147, H148 and Si11; H146 is bonded to Si12. It's the lower of the two in r²SCAN+rVV10, but in RPBE the product of the plain reaction energy lies lower.", "eV": {"r²SCAN+rVV10": -2.51, "HSE06-D3(BJ)": -2.47, "rev-vdW-DF2": -2.25, "RPBE": -1.81}, "agreement": "The slab's 3 methods with dispersion agree on the sign, and span 0.26 eV, or 10% of r²SCAN+rVV10's value. RPBE, without dispersion, has the same sign as r²SCAN+rVV10."}], "rate_constants": {"about": "log₁₀ of rates in s⁻¹ over one saddle at one site, by harmonic transition-state theory. Each takes its method's energies, and r²SCAN+rVV10's quantum vibrations of the atoms that the zero-point terms cover, with those under 50 cm⁻¹ raised to that. The spread is that of the methods with dispersion. It isn't the whole error, since tunnelling, other paths, anharmonic motion and the other atoms' entropy are left out. None is given where a barrier is too low for the theory, or from a molecule that the method binds by under 3kT. They haven't been checked against measurements, and aren't rates of growth or etching.", "tables": [{"of": "From the gas over the saddle. It's for a free site and an ideal gas at 1 Torr, and holds while adsorbed molecules mostly desorb again. None is given where they would mostly fill the site.", "rates": [{"celsius": 400, "log10_per_second": {"r²SCAN+rVV10": 3.8, "HSE06-D3(BJ)": 4.2, "rev-vdW-DF2": 3.2, "RPBE": 0.7}, "spread_in_decades": 1.0}, {"celsius": 600, "log10_per_second": {"r²SCAN+rVV10": 3.6, "HSE06-D3(BJ)": 4.0, "rev-vdW-DF2": 3.2, "RPBE": 1.2}, "spread_in_decades": 0.8}, {"celsius": 800, "log10_per_second": {"r²SCAN+rVV10": 3.5, "HSE06-D3(BJ)": 3.8, "rev-vdW-DF2": 3.2, "RPBE": 1.6}, "spread_in_decades": 0.6}, {"celsius": 1000, "log10_per_second": {"r²SCAN+rVV10": 3.5, "HSE06-D3(BJ)": 3.8, "rev-vdW-DF2": 3.2, "RPBE": 1.9}, "spread_in_decades": 0.6}]}, {"of": "From the adsorbed complex over the saddle. The molecule can desorb instead, so this doesn't rank gases by how readily they react.", "rates": [{"celsius": 400, "log10_per_second": {"r²SCAN+rVV10": 9.8, "HSE06-D3(BJ)": 9.6, "rev-vdW-DF2": 9.5, "RPBE": null}, "spread_in_decades": 0.3}, {"celsius": 600, "log10_per_second": {"r²SCAN+rVV10": 10.3, "HSE06-D3(BJ)": 10.1, "rev-vdW-DF2": 10.0, "RPBE": null}, "spread_in_decades": 0.3}, {"celsius": 800, "log10_per_second": {"r²SCAN+rVV10": 10.6, "HSE06-D3(BJ)": 10.4, "rev-vdW-DF2": 10.3, "RPBE": null}, "spread_in_decades": 0.3}, {"celsius": 1000, "log10_per_second": {"r²SCAN+rVV10": 10.8, "HSE06-D3(BJ)": 10.7, "rev-vdW-DF2": 10.6, "RPBE": null}, "spread_in_decades": 0.2}]}, {"of": "Backwards from the path's end over the saddle.", "rates": [{"celsius": 400, "log10_per_second": {"r²SCAN+rVV10": -3.9, "HSE06-D3(BJ)": -3.7, "rev-vdW-DF2": -2.6, "RPBE": -2.6}, "spread_in_decades": 1.3}, {"celsius": 600, "log10_per_second": {"r²SCAN+rVV10": -0.1, "HSE06-D3(BJ)": 0.1, "rev-vdW-DF2": 0.9, "RPBE": 0.9}, "spread_in_decades": 1.0}, {"celsius": 800, "log10_per_second": {"r²SCAN+rVV10": 2.3, "HSE06-D3(BJ)": 2.4, "rev-vdW-DF2": 3.1, "RPBE": 3.1}, "spread_in_decades": 0.8}, {"celsius": 1000, "log10_per_second": {"r²SCAN+rVV10": 3.9, "HSE06-D3(BJ)": 4.0, "rev-vdW-DF2": 4.6, "RPBE": 4.6}, "spread_in_decades": 0.7}]}]}, "notes": ["HSE06-D3(BJ)'s values are less sure, since the program warned of the adsorbed complex (dispersion reference change)."], "states": {"about": "All of these are r²SCAN+rVV10's, unless a key names another method. An atom's number is its place in the cell, and a bonded neighbour is any atom within about 1.3 times the sum of the covalent radii, which at a saddle can be a mere contact. Energies count from the surface before the step, with any arriving gas far away. An imaginary wavenumber is from DFT's curvature along a direction that the optimiser's model gave, so its size is a lower limit. Stiff vibrations are the harmonic ones above 1300 cm⁻¹, of the atoms around the reacting bonds alone. Bader's charges are left out where their basins were doubtful, and on a slab with covalent bonds between like atoms, where their signs can mislead. Löwdin's are on another scale, and are too positive by the electrons that their orbitals miss, as their mean shows. A slab's gap and edges are those of the whole thin slab at its k-points, surface states and underside included, so they aren't the material's own. Those points omit Γ, so they can overstate even the slab's gap, and serve only to compare states. Where a molecule has no bound empty level, its LUMO is a state of its box. The dipole is the whole cell's, and is positive where its positive end is on top.", "in_order": [{"state": "the surface before the step", "is": "a minimum", "bonded_neighbours_Å": {"Si11": "Si12 2.32, Si23 2.37, Si27 2.37", "Si12": "Si11 2.32, Si28 2.39, Si24 2.39"}, "loewdin_charges_e": {"Si11": 0.21, "Si12": -0.12, "mean of all atoms": 0.04}, "gap_eV": {"r²SCAN+rVV10": 0.28, "HSE06-D3(BJ)": 0.64}, "band_edges_from_the_vacuum_eV": {"r²SCAN+rVV10": {"highest_filled": -5.19, "lowest_empty": -4.91}, "HSE06-D3(BJ)": {"highest_filled": -5.35, "lowest_empty": -4.71}}, "dipole_e_Å": -0.34}, {"state": "the arriving gas", "is": "a molecule of GeH₄", "lengths_Å": {"Ge145–H146": 1.52}, "stiff_vibrations_per_cm": [2165, 2175, 2176, 2176], "bonded_neighbours_Å": {"Ge145": "H146 1.52, H149 1.52, H148 1.52, H147 1.52", "H146": "Ge145 1.52"}, "loewdin_charges_e": {"Ge145": 0.39, "H146": -0.04, "mean of all atoms": 0.04}, "homo_lumo_gap_eV": {"r²SCAN+rVV10": 8.5, "HSE06-D3(BJ)": 8.66}}, {"state": "the adsorbed complex", "is": "a minimum off the path, the lowest that was found with the gas whole, which may lie at another site", "energy_eV": -0.48, "lengths_Å": {"Ge145–H146": 1.6, "H146–Si12": 1.82, "Ge145–Si12": 3.15}, "stiff_vibrations_per_cm": [1750, 2160, 2192, 2195], "bonded_neighbours_Å": {"Si12": "H146 1.82, Si28 2.38, Si24 2.38, Si11 2.41", "Ge145": "H148 1.52, H149 1.52, H147 1.52, H146 1.60", "H146": "Ge145 1.60, Si12 1.82"}, "loewdin_charges_e": {"Si12": 0.23, "Ge145": 0.52, "H146": -0.06, "mean of all atoms": 0.04}, "gap_eV": {"r²SCAN+rVV10": 0.35, "HSE06-D3(BJ)": 0.69}, "dipole_e_Å": 0.01, "other_bonds_since_the_reactants": "Si12–H146 formed"}, {"state": "the path's start", "is": "a minimum", "energy_eV": -0.44, "lengths_Å": {"Ge145–Si12": 3.77, "H146–Si11": 1.77, "Ge145–H146": 1.61}}, {"state": "the saddle", "is": "a saddle", "energy_eV": -0.2, "lengths_Å": {"Ge145–Si12": 3.01, "H146–Si11": 1.6, "Ge145–H146": 1.79}, "angles_deg": {"H146–Ge145–Si12": 74, "Ge145–H146–Si11": 124}, "imaginary_wavenumber_per_cm": 197, "stiff_vibrations_per_cm": [1664, 2080, 2155, 2197], "bonded_neighbours_Å": {"Si11": "H146 1.60, Si23 2.39, Si27 2.39, Si12 2.41", "Si12": "Si28 2.40, Si24 2.40, Si11 2.41", "Ge145": "H149 1.51, H148 1.52, H147 1.54, H146 1.79", "H146": "Si11 1.60, Ge145 1.79"}, "loewdin_charges_e": {"Si11": 0.21, "Si12": -0.17, "Ge145": 0.5, "H146": -0.05, "mean of all atoms": 0.04}, "gap_eV": {"r²SCAN+rVV10": 0.31, "HSE06-D3(BJ)": 0.66}, "dipole_e_Å": 0.06}, {"state": "the path's end", "is": "a minimum", "energy_eV": -2.43, "lengths_Å": {"Ge145–Si12": 2.39, "H146–Si11": 1.49, "Ge145–H146": 3.9}, "stiff_vibrations_per_cm": [2118, 2131, 2147, 2161], "bonded_neighbours_Å": {"Si11": "H146 1.49, Si23 2.39, Si27 2.39, Si12 2.42", "Si12": "Si28 2.38, Si24 2.38, Si11 2.42, Ge145 2.39", "Ge145": "H147 1.52, H148 1.53, H149 1.53, Si12 2.39", "H146": "Si11 1.49"}, "loewdin_charges_e": {"Si11": 0.16, "Si12": 0.05, "Ge145": 0.26, "H146": -0.04, "mean of all atoms": 0.04}, "gap_eV": {"r²SCAN+rVV10": 0.33, "HSE06-D3(BJ)": 0.68}, "dipole_e_Å": -0.23}]}, "structures": {"about": "Positions in Å of the reacting groups and the atoms that hold them, with the vacuum along +z. The slab is periodic in its plane, so two bonded atoms may be printed a cell apart. The minima and saddles are r²SCAN+rVV10's.", "the path's start": "Si11 8.87 7.92 14.48; Si12 11.20 7.92 15.09; Si23 8.06 5.86 13.60; Si24 11.75 6.06 13.64; Si27 8.06 9.98 13.60; Si28 11.75 9.77 13.64; Ge145 8.35 7.94 17.56; H146 7.96 7.91 16.00; H147 6.97 7.95 18.21; H148 9.13 6.67 17.80; H149 9.13 9.22 17.77", "the saddle": "Si11 8.79 7.92 14.54; Si12 11.16 7.92 14.98; Si23 8.05 5.85 13.59; Si24 11.76 6.03 13.63; Si27 8.05 9.98 13.59; Si28 11.76 9.81 13.63; Ge145 9.46 7.87 17.46; H146 8.32 7.92 16.08; H147 8.12 7.85 18.22; H148 10.17 6.56 17.70; H149 10.18 9.16 17.79", "the path's end": "Si11 8.65 7.92 14.77; Si12 11.07 7.92 14.81; Si23 8.06 5.91 13.62; Si24 11.75 5.99 13.59; Si27 8.06 9.93 13.62; Si28 11.75 9.85 13.59; Ge145 11.98 7.92 17.02; H146 8.17 7.92 16.19; H147 10.88 7.99 18.07; H148 12.80 6.65 17.24; H149 12.90 9.13 17.19"}, "notes_on_the_results": {"doubts": ["The program warned of the lowest product in HSE06-D3(BJ) (dispersion reference change).", "In the lowest product the tilts of a row that takes no part no longer alternate. Its energy includes that change, which is the surface's own."]}, "run_times": ["relaxations with the learned potential PET-MAD and D3(BJ) (144 atoms): 67 s on 8 vCPUs (AMD EPYC).", "r²SCAN+rVV10 relaxation in our DFT code, with the learned potential PET-MAD choosing the steps, 11 runs (144 to 149 atoms): 70 to 445 s each on 16 vCPUs (AMD EPYC).", "r²SCAN+rVV10 single point in our DFT code, with a search for lower electronic states, 14 runs (144 to 149 atoms): 196 to 452 s each on 16 vCPUs (AMD EPYC, AMD EPYC 9755, Intel Xeon).", "search for the step's paths with the learned potential PET-MAD and D3(BJ), 2 runs (149 to 163 atoms): 3,333 to 3,342 s each on 16 vCPUs (AMD EPYC).", "r²SCAN+rVV10 relaxation of a molecule in our DFT code, with the learned potential PET-MAD choosing the steps (5 atoms): 18 s on 8 vCPUs (AMD EPYC).", "r²SCAN+rVV10 single point of a molecule in our DFT code, with a search for lower electronic states (5 atoms): 19 s on 8 vCPUs (AMD EPYC).", "r²SCAN+rVV10 search for saddles and their ends in our DFT code, with the learned potential PET-MAD choosing the steps (149 atoms): 1,282 s on 16 vCPUs (AMD EPYC).", "search for the lowest product with the learned potential PET-MAD and D3(BJ) (149 atoms): 327 s on 16 vCPUs (AMD EPYC).", "rev-vdW-DF2 single point in our DFT code, with a search for lower electronic states, 2 runs (144 to 149 atoms): 84 to 161 s each on 16 vCPUs (AMD EPYC, AMD EPYC 9755).", "RPBE single point in our DFT code, with a search for lower electronic states, 2 runs (144 to 149 atoms): 179 to 182 s each on 16 vCPUs (Intel Xeon, Intel Xeon 6975P-C).", "HSE06-D3(BJ) single point in our DFT code, with a search for lower electronic states (149 atoms): 31 s on one H100.", "rev-vdW-DF2 single point of a molecule in our DFT code, with a search for lower electronic states (5 atoms): 11 s on 8 vCPUs (AMD EPYC).", "RPBE single point of a molecule in our DFT code, with a search for lower electronic states (5 atoms): 6 s on 8 vCPUs (AMD EPYC).", "HSE06-D3(BJ) single point of a molecule in our DFT code, with a search for lower electronic states (5 atoms): 16 s on 8 vCPUs (AMD EPYC).", "HSE06-D3(BJ) single point in our DFT code, with a search for lower electronic states (144 atoms): 20 s on one H200.", "rev-vdW-DF2 single points on 3 structures in our DFT code, with a search for lower electronic states (149 atoms): 579 s on 16 vCPUs (AMD EPYC 9755).", "RPBE single points on 3 structures in our DFT code, with a search for lower electronic states (149 atoms): 635 s on 16 vCPUs (AMD EPYC 9755).", "HSE06-D3(BJ) single points on 3 structures in our DFT code, with a search for lower electronic states (149 atoms): 77 s on one H100.", "r²SCAN+rVV10 force constants by finite differences in our DFT code, 4 runs (144 to 149 atoms): 534 to 1,784 s each on 16 vCPUs (AMD EPYC, AMD EPYC 9755).", "r²SCAN+rVV10 force constants by finite differences in our DFT code (5 atoms): 53 s on 8 vCPUs (AMD EPYC)."]}